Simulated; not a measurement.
{"formula": "CePO4", "space_group": "P2_1/c", "property": "Bader charges", "method": {"name": "r²SCAN+U (U = 1 eV on Ce), with Bader's analysis of the density", "program": "our DFT code", "known_error": "In our tests on over 100 crystals, our DFT code's and VASP's mean charges of an element differed by 0.01 e in the median, and by about 0.3 e at most, in perchlorates, where our DFT code's match a calculation with all the electrons."}, "notes": ["A Bader charge is not an oxidation state: in a salt it's usually smaller, and in an alloy it also counts how the atoms share the space.", "Our own script averages the atoms' charges, and gives any maximum of the density on a bond between two like atoms of a non-metal or metalloid to those atoms.", "The remaining notes are on the crystal's structure and ground state.", "In our tests on UO₂, CeO₂ and CeF₃, the gap in r²SCAN+U was about 1 to 3 eV too narrow (against the measured gaps in Chen and Kaltsoyannis, J. Phys. Chem. C 126, 11426, 2022; Lukens et al., Chemical Science, 2023; and Itoh et al., Journal of Luminescence, 2009).", "r²SCAN+U can choose the wrong magnetic order, or give one to a crystal that really has none."], "caution": "The crystal's structure or ground state is in some doubt; see the notes after the results.", "values": {"mean_charges_e": {"Ce": 2.3, "P": 3.87, "O": -1.54}, "mean_basin_volumes_Å3": {"Ce": 17.0, "P": 2.7, "O": 14.0}}, "structure": {"cell": {"a": 6.478, "b": 7.049, "c": 8.223, "beta": 126.26}, "sites": [["Ce", "4e", 0.1841, 0.1594, 0.2846], ["P", "4e", 0.3069, 0.6632, 0.1946], ["O", "4e", 0.1158, 0.6691, 0.6174], ["O", "4e", 0.1926, 0.5065, 0.2495], ["O", "4e", 0.3318, 0.6058, 0.0261], ["O", "4e", 0.4186, 0.2141, 0.1284]], "relaxed_in": "r²SCAN+U (U = 1 eV on Ce)", "starting_structure": "a measured one from the Crystallography Open Database"}, "ground_state": {"method": "r²SCAN+U", "program": "our DFT code", "energy_above_hull_meV_per_atom": 0, "magnetic_order": "ferromagnetic", "kind_of_order_is_decided_in_this_method": false}, "notes_on_the_results": {"notes": ["The remaining notes are on the crystal's structure and ground state.", "One compound that might be among its lowest competing phases, Ce₁₆O₂₇ (from the Materials Project, space group P1, with 86 atoms in its primitive cell), went uncalculated, so the energy above the hull may be too low.", "The magnetic order is undecided, since the lowest states are too close to rank with confidence.", "The gap depends on the order: in r²SCAN+U and on the same k-points, another state, with opposed spins and no net moment, has a gap that is 0.07 eV wider."]}, "run_times": {"this_property": ["Our DFT code, r²SCAN+U single point with Bader charges (24 atoms, 126 k-points, spin-polarised): 84 s on 16 vCPUs (AMD EPYC)."]}}